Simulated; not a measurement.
{"material": "amorphous Si₆₅La₃₀B₅ oxynitride with 15% N", "nominal_atomic_percent": {"B": 1.85, "La": 11.12, "N": 9.44, "O": 53.49, "Si": 24.09}, "how_its_cells_were_made": "The learned potential PET-MAD-S 1.6 cooled 6 melts of about 100 atoms (starting temperature 4300 to 4500 K) at 120 K/ps, with its pressure corrected to DFT's, to 45% of their starting temperature, and then to 300 K in a few ps. VASP, in r²SCAN+rVV10 without spin, then relaxed each glass's atoms and volume at 0 K. Springs kept the hot anions from pairing. So fast a quench leaves more disorder than a real glass has, and the composition may really crystallise or unmix.", "cell": "Number 3 of 5. One cell's values scatter about the glass's.", "atoms_in_the_cell": {"B": 1, "La": 11, "N": 10, "O": 53, "Si": 25}, "structure": {"method": "A learned potential's quench, last relaxed in r²SCAN+rVV10 by our DFT code.", "cubic_cell_side_angstrom": 11.025, "positions_angstrom": {"B": [[3.73, 9.53, 8.09]], "La": [[6.54, 6.07, 1.16], [3.32, 8.35, 0.31], [7.29, 2.41, 2.95], [3.84, 2.4, 8.6], [2.87, 5.11, 3.07], [10.73, 5.54, 9.2], [10.64, 10.96, 3.65], [1.6, 10.73, 6.75], [6.26, 10.96, 6.69], [8.26, 3.5, 7.33], [3.28, 6.64, 7.47]], "N": [[5.27, 6.12, 3.44], [5.84, 1.52, 10.42], [7.38, 3.7, 0.4], [6.2, 10.72, 1.63], [10.49, 5.76, 0.72], [7.52, 6.35, 5.29], [10.43, 8.73, 1.43], [1.88, 4.29, 1.01], [2.97, 7.33, 4.21], [7.31, 10.13, 10.15]], "O": [[0.81, 7.88, 10.69], [6.2, 3.54, 8.79], [2.59, 5.34, 9.53], [10.01, 9.93, 10.0], [5.51, 8.37, 0.39], [9.37, 8.14, 5.91], [9.35, 3.57, 9.4], [1.93, 0.93, 1.99], [9.05, 3.38, 4.95], [9.06, 7.34, 3.29], [3.85, 6.04, 0.86], [1.56, 4.6, 5.44], [1.95, 0.15, 4.5], [4.23, 0.17, 3.35], [3.35, 3.08, 4.7], [7.47, 4.76, 3.02], [4.09, 4.42, 6.85], [8.54, 5.71, 8.11], [5.07, 7.27, 5.78], [6.59, 7.44, 7.78], [5.32, 8.88, 3.56], [10.25, 3.15, 0.71], [3.69, 8.6, 9.1], [8.58, 7.75, 9.59], [5.18, 2.18, 1.91], [5.1, 2.02, 6.47], [2.43, 9.45, 2.54], [7.76, 8.38, 1.28], [3.8, 0.09, 0.52], [9.63, 1.93, 2.98], [6.89, 9.07, 5.75], [8.57, 1.42, 10.74], [4.04, 10.87, 8.17], [0.02, 4.19, 2.97], [6.53, 0.37, 4.31], [10.18, 10.76, 5.91], [2.21, 1.75, 10.24], [1.39, 7.12, 2.22], [4.48, 3.84, 10.73], [0.56, 2.38, 4.69], [3.3, 9.08, 6.86], [8.62, 9.71, 7.8], [0.97, 6.39, 7.24], [5.98, 3.95, 4.96], [10.62, 4.24, 7.17], [6.53, 6.08, 9.96], [10.36, 5.92, 5.08], [8.68, 10.0, 3.12], [1.36, 10.36, 0.03], [0.52, 8.77, 4.26], [2.08, 2.18, 6.86], [7.55, 1.15, 8.27], [0.2, 9.17, 7.62]], "Si": [[7.51, 6.66, 8.88], [1.86, 2.97, 5.49], [6.69, 9.44, 0.59], [4.63, 7.5, 4.18], [9.12, 6.94, 4.88], [7.33, 0.83, 9.84], [9.89, 9.41, 6.77], [0.19, 4.32, 1.31], [0.3, 5.33, 6.23], [6.65, 7.58, 6.17], [1.77, 8.21, 3.49], [2.69, 10.99, 3.12], [5.69, 10.46, 3.29], [3.12, 4.84, 10.99], [8.62, 9.36, 9.37], [4.65, 3.39, 5.76], [10.26, 3.09, 3.93], [2.26, 0.69, 0.37], [6.08, 3.32, 10.39], [6.57, 5.35, 4.22], [0.08, 9.36, 11.0], [8.87, 3.04, 10.85], [5.21, 0.94, 0.9], [8.97, 8.66, 2.36], [0.16, 7.18, 1.12]]}}, "density": {"method": "The volume that VASP's r²SCAN+rVV10 gave after the learned potential's quench.", "known_error": "It was 4% from the measured density (root mean square) in 45 oxide glasses and dense films.", "g_per_cm3": 4.0}, "thermal_conductivity": {"method": "Calculated by the harmonic theory of Allen and Feldman, in r²SCAN+rVV10 without spin, by our plane-wave PAW DFT code. That relaxed the cell's atoms again at its volume, to 0.003 eV/Å, and found its force constants by perturbation theory, at 500 eV and Γ. They were interpolated to 4×4×4 wavevectors, with the long-ranged forces of the Born charges. A mode's diffusivity sums its couplings to the others by the heat flux, and we gave that sum's delta function a Gaussian's standard deviation of 1.4 meV, which is four spacings of the lower half of the modes. The modes have Bose–Einstein statistics, and the structure is frozen at every temperature. Anharmonicity, the long free paths of sound waves, any electrons' heat and a film's interfaces are left out.", "known_error": "It usually reads low, and it failed its check on films. For about 55 bulk oxide glasses at room temperature, it gave a median 0.8 of the measured value, and 0.65 to 1.1 for eight in ten. About a quarter of those were measured as diffusivities, which we multiplied by our own heat capacities. For 19 oxide and nitride films the median was 0.8 too, but that range was 0.5 to 1.6, and it predicted the changes between one laboratory's films no better than assuming none. In–Zn and In–Ga–Zn oxides read 0.45 to 0.75, and no oxide of Hf or Zr could be checked. Other temperatures are nearly unchecked, and the cold values can be much lower still, as Si₃N₄'s was at 100 K.", "at_300_k_w_per_m_k": 0.713, "along_x_y_and_z_at_300_k_w_per_m_k": [0.809, 0.658, 0.67], "by_temperature_w_per_m_k": {"100 K": 0.342, "150 K": 0.482, "200 K": 0.583, "250 K": 0.657, "300 K": 0.713, "400 K": 0.787, "500 K": 0.833, "600 K": 0.862}}, "dielectric_response": {"method": "Perturbation theory in r²SCAN+rVV10 by our DFT code, on a shifted 2×2×2 mesh, with the ions' part from the harmonic modes at Γ. One soft mode can dominate that part in a cell.", "known_error": "These weren't themselves checked against measurements. In 356 oxide cells both constants were a median 2% above those of a method in VASP, whose static constant erred by about 25% against measured oxides. That one was 1.6 to 1.8 times too high for five of nine films with much La or Zr, and only 0.4 to 0.6 of the four highest measured constants, those of Nb₂O₅, SrTa₂O₆, LaLuO₃ and a bismuth borate.", "electronic_dielectric_constant": 3.2, "static_dielectric_constant": 11.0, "mean_born_charges_e": {"B": 2.04, "La": 3.99, "N": -2.26, "O": -1.97, "Si": 3.24}}, "notes_on_the_results": {"remarks": ["One melt gave no relaxation. The relaxation stalled."]}, "run_times": ["r²SCAN+rVV10 relaxation, perturbation theory with a field and Allen–Feldman sums in our DFT code (100 atoms): 564 s on 16 vCPUs (AMD EPYC)."]}